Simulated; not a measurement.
{"formula": "PbAsF5", "space_group": "P1", "property": "spin–orbit splittings at the band edges", "method": {"name": "r²SCAN with spin–orbit coupling", "program": "dft", "known_error": "In our tests on 11 semiconductors with no atom heavier than tellurium, r²SCAN's split-off energies were typically 5% under the measured ones (in Carrier and Wei, arXiv:cond-mat/0403409), while its gaps are usually too narrow, and its spin splittings have had only one test against measurement (Sakano et al., arXiv:1205.3005)."}, "notes": ["The bands, and so the gap, were made self-consistent with spin–orbit coupling, with no atom moved.", "Coordinates of k are in the reciprocal axes of the conventional cell.", "The remaining notes are on the crystal's structure and ground state.", "Without spin–orbit coupling, the gap in r²SCAN of a halide of Tl or Pb is typically about 10% too narrow.", "With spin–orbit coupling a gap in r²SCAN is usually too narrow, so it needn't be nearer the real one than the gap without."], "values": {"r²SCAN_gap_without_the_coupling_eV": 4.73, "r²SCAN_gap_with_the_coupling_eV": 4.37, "valence_top_at": "near k = (0.36, −0.69, 0.11)", "conduction_bottom_at": "near k = (0.01, −0.53, 0.31)", "valence_spin_splitting_meV": 20, "conduction_spin_splitting_meV": 240}, "structure": {"cell": {"a": 3.997, "b": 4.444, "c": 6.823, "alpha": 96.01, "beta": 99.66, "gamma": 116.56}, "sites": [["Pb", "1a", 0, 0, 0], ["As", "1a", 0.6991, 0.2413, 0.5152], ["F", "1a", 0.2148, 0.9564, 0.3934], ["F", "1a", 0.3049, 0.6024, 0.9893], ["F", "1a", 0.5214, 0.1412, 0.7635], ["F", "1a", 0.6111, 0.5949, 0.5507], ["F", "1a", 0.7227, 0.2899, 0.234]], "relaxed_in": "r²SCAN", "starting_structure": "a calculated one from the Alexandria database"}, "ground_state": {"method": "r²SCAN", "program": "dft", "energy_above_hull_meV_per_atom": 43, "magnetic_order": "none"}, "notes_on_the_results": {"notes": ["Without the coupling, neither edge is a threefold level that lies clear of the other bands, so no split-off energy is given.", "Spins at the valence edge: the band's two branches lie 20 meV apart, with their spins along [1 1 2]. The edge is a valley away from the k-points at which time reversal makes them meet, so it has no linear coefficient.", "Spins at the conduction edge: the band's two branches lie 239 meV apart, with their spins roughly along [1 0 0]. The edge is a valley away from the k-points at which time reversal makes them meet, so it has no linear coefficient. Of such points the band comes nearest to the edge at the zone-boundary point k = (0, 0.5, −0.5), 79 meV higher, near which its branches part by 2αk, with α of 0.75 eV Å roughly along [1 1 3], 0.24 roughly along [1 0 0], and next to nothing at right angles to both."]}, "run_times": {"this_property": ["r²SCAN+SOC single point with band energies (7 atoms, 90 k-points, with a search for the band edges over many further k-points): 19 s on 16 vCPUs (Intel Xeon)."]}}